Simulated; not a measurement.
{"formula": "ZrPdZnAl", "space_group": "F-43m", "property": "optical response and colour of a metal", "method": {"name": "r²SCAN", "program": "dft", "known_error": "In our tests on 21 metals, its reflectance near 633 nm missed the measured one by 4 percentage points in the median, but by 19 to 28 in copper, TiN and AuAl₂, and in an earlier test by 38 in VN."}, "notes": ["The spectrum is that of independent particles, without local fields or spin–orbit coupling. The free electrons' damping isn't calculated, but taken as 0.1 eV. The transitions between bands are smeared by 0.1 eV, and their lifetimes, which would smooth peaks and dips, are left out.", "A reflectance is a flat surface's at normal incidence, and the colour is that of its mirror reflection in daylight. They and ε are means over polarisations. The film is free-standing and has that mean ε, and the sunlight is AM1.5G. The sphere is far smaller than the wavelength, and a value for a range is a mean over photon energy. The dip is the lowest clear local minimum from 390 to 750 nm, and its place is only rough.", "The lowest plasmon is taken as the first energy at which ε₁ rises through zero with an ε₂ under 2, or under 5 if that zero is sharp. The strongest peak of energy loss can lie far higher. Over 8 eV ε₁ often grazes zero, so the plasmon can be many eV wide, and another zero could have counted. Its energy hasn't been tested against measurement."], "structure": {"cell": {"a": 6.401}, "sites": [["Zr", "4a", 0, 0, 0], ["Pd", "4c", 0.25, 0.25, 0.25], ["Zn", "4d", 0.75, 0.75, 0.75], ["Al", "4b", 0.5, 0.5, 0.5]], "relaxed_in": "r²SCAN", "starting_structure": "a calculated one from the Alexandria database"}, "values": {"unscreened_plasma_energy_of_free_electrons_eV": 5.12, "lowest_plasmon_eV": 14.89, "interband_onset_eV": 0.6, "reflectance_percent": {"450 nm": 45, "550 nm": 42, "633 nm": 51, "650 nm": 54}, "permittivity_at_633_nm": {"ε1": -1.1, "ε2": 15}, "dip_in_reflectance": {"wavelength_nm": 510, "reflectance_percent": 41}, "interband_ε2": {"0.5 eV": 0.42, "0.75 eV": 2.1, "1 eV": 10, "1.25 eV": 20, "1.5 eV": 25, "2 eV": 14, "3 eV": 12, "5 eV": 14}, "plasmonic_quality_−ε1/ε2_at_633_nm": 0.07, "colour_CIELAB": {"L*": 72, "a*": 7, "b*": 0, "C*": 7}, "sunlight_absorbed_by_an_opaque_piece_percent": 48, "daylight_through_a_10_nm_film_percent": 33, "absorption_of_a_small_sphere_in_water_um2_per_um3": {"400 to 700 nm": 15, "700 to 1350 nm": 5.1}, "mean_interband_ε2_from_800_to_2500_nm": 12}, "ground_state": {"method": "r²SCAN", "program": "dft", "energy_above_hull_meV_per_atom": 73, "magnetic_order": "none"}, "notes_on_the_results": {"notes": ["The mean ε₁ first rises through zero at 0.90 eV, but with an ε₂ of 7.9 that is too damped to count as a plasmon. The lowest zero that is sharp, or has little loss, is the plasmon at 14.89 eV.", "Up to 8 eV, the mean ε₂ of the transitions between bands has local peaks of 26 at 1.6 eV, 15 at 2.8 eV, 17 at 3.6 eV and 16 at 5.3 eV. It first reaches 1 at 0.60 eV. A clear window, in which it stays under 1 just above the plasmon, is looked for only where the plasmon lies under 5 eV.", "Between 0.5 and 5 eV, a small sphere of it in water absorbs with its most prominent peak at 0.87 eV, where its cross-section for each volume is 12 μm² per μm³ and ε is −2.9 + 7.4i. By 5 eV that cross-section has risen further, to 36. The sphere's plasmon needs ε₁ near −3.5 and a small ε₂."]}, "run_times": {"this_property": ["r²SCAN single point with independent-particle optics (4 atoms, 1,024 k-points, 54 bands, k·p interpolation between the k-points): 28 s on 4 vCPUs (AMD EPYC)."]}}